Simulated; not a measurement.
{"film": "RuSi", "face": "CsCl-type RuSi(110)", "precursor": "[RuCl2(CO)3]2", "co_reactants": ["SiHCl3", "H2"], "about": "A calculated cycle of thermal atomic layer deposition (ALD), in growth on one face of the film itself, so it says nothing of nucleation on another material. Its values are calculated, and use a measurement only where they say so. The precursor and the process may never have been tried, and volatility wasn't calculated. * marks an adsorbed species, (g) a gas and (s) a solid. Formulas show which atoms are joined, and no multiple bonds.", "caveat": "In rev-vdW-DF2's tests of this slab with Cl, CO and an adatom, a finer k-mesh than the energies' moved an energy of adsorption by up to 0.03 eV (1.5%), a wider cell (where the site was the same) by 0.02 eV (1.1%), and more held layers by 0.04 eV (2.2%), where the percentages are of those energies' mean size. The film is taken to be this form of the crystal, though it may grow in another, or be amorphous.", "series": ["Thermal ALD on CsCl-type RuSi(110) with SiHCl3 and then H2, in which the metal's precursor changes", "Thermal ALD on CsCl-type RuSi(110) from [RuCl2(CO)3]2, in which the co-reactant changes", "Thermal ALD from [RuCl2(CO)3]2 and SiHCl3 and then H2, in which the film or its face changes"], "conditions": "[RuCl2(CO)3]2 at 10 Pa for 2 s, then SiHCl3 at 100 Pa for 10 s, then H2 at 100 Pa for 10 s, each followed by 5 s in vacuum. Single RuCl2(CO)3 units are in equilibrium with larger molecules, which are taken to land as such units with no barrier.", "method": {"slab": "The slab was cut from the crystal at rev-vdW-DF2's lattice (a = 2.931 Å), and is 6.3 Å thick, with its lowest 50% of atoms held and Ru and Si outermost. In rev-vdW-DF2 it had the lowest surface energy of 8 endings of 5 low-index faces that aren't polar, each in its smallest cell, at chemical potentials midway between those of the film's equilibria with its two neighbouring solids.", "dft": "Plane-wave PAW DFT in our DFT code. Each adsorbed fragment and each step was calculated alone on a slab about 11 to 14 Å wide. Learned potentials proposed poses and paths, and rev-vdW-DF2 gave the structures and the adsorbates' harmonic vibrations. r²SCAN+rVV10, optB88-vdW and RPBE are single points on those. optB88-vdW is close kin to rev-vdW-DF2, so their agreement shows little. RPBE has no dispersion, and can leave a molecule unbound on those structures, which acts as a false barrier to its landing, so its kinetics means little for bulky precursors.", "network": "The steps were listed by rule: the loss of each ligand, the scissions of small fragments, chosen transfers of H and of ligands, and the ways to volatile products. A step outside that list may be faster. A metal complex or silane that any of our cycles doses is taken only in the pose in which it lands, even where a step makes it on the face. Some have a form that is lower by 0.2 to about 2 eV, so such a step can be far too slow. No step here joins C* to C2*, which can matter. ", "rates": "Harmonic transition-state theory, on the adsorbates' own modes less a saddle's lowest, with those under 50 cm⁻¹ raised to that, and ideal gases with their full entropy. There's no tunnelling, and equivalent paths count once. Diffusion and a molecule's landing in its adsorbed state are assumed to have no barrier. An atom joins or leaves a solid, with no barrier, as a bare adatom. On a flat face a lone one usually lies well above the solid, so the last ligand may leave more easily at a real step or island. A metal atom can also do so with one of the face's O, as at a kink, and in a further run with one halogen. Either can give etching, which may or may not be real. Where DFT's layers of a compound film's own elements, or of Al or Zn, gather into islands, atoms also pass straight between those and the solids, which can speed etching as well as growth, though a step's values are a lone adatom's. Other atoms first have to leave theirs.", "simulation": "Our own mean-field rate equations, with 15 sites a nm² and nothing fitted to measurements, ran from the clean face for up to 100 cycles. Residues can go on building up for thousands, so even a growth that isn't marked as still changing may later fall, or stop. By-products never return, one with a metal, Si or B but no C or H leaves no faster than its vapour pressure in that functional allows (where it isn't also a reactant, and the calculated solids and 100 Pa of O2 can make it up; RPBE's is often many powers of ten above the others', and can give false etching), and the face keeps its structure. In a cycle, residues stay on top and block the face, and a solid that their chemical potentials favour is only noted. The precursor was also run by itself, on the steps that all its cycles on this face share, and once more with its metal's carbides, nitrides, oxides and phosphides free to grow and one atomic layer of the film within reach. Any carbon of its own can also become graphite, with no barrier, in a third such run, and in no other. In those three its own O, and its N except on a nitride, are crowded as its other fragments are. No other solid has a surface of its own, so the model can miss the growth of an oxide that ends a real window. The cycles ended sooner only where they repeated exactly, or were very slow to integrate. Any others are marked as still changing if their deposit varied by over 5% plus 0.005 atoms a nm² in the last 30, unless they swing. A swing's mean can depend on the time steps. The metal and each calculated compound of the film's two elements can grow, with no barrier to nucleation or to mixing, though a bare metal atom reaches a compound only through its pure solid, and one atomic layer of the earlier film can react in each cycle, or in the whole of a reactant's run by itself. Many windows rest on that depth. Si or B that nothing takes up stays adsorbed, so its dose limits itself by assumption. Bare foreign adatoms that are under 1e-20 a site name no solid, unless the face also holds islands of them, or bare carbon chains. A gas whose solids weren't calculated is assumed to have another halide's vapour pressure: RuCl3 takes RuI3's. In rev-vdW-DF2 at 300 °C, 37 pairs of one metal's like chlorides, bromides and iodides, of which at least one was under 100 Pa, differed by a mean 0.8 powers of ten (6% of the free energy of vaporisation), and Mo's and Rh's fluorides by up to 4.", "crowding": "A fragment's binding weakens as in DFT's layers of it, or of one with the same two or more atoms other than H, and steeply beyond the densest, which a small cell can make too sharp for a large ligand. Any other, and NH3, is raised by the layer's spreading pressure times its van der Waals footprint, and if it's volatile by at most its binding. Any attraction in DFT's layers is left out, unless single atoms gather into islands. A gas with a calculated vapour pressure counts as volatile above 1e-4 Pa, a sharp switch that can itself start or stop the growth. Only this cycle's own layers lend their curves, so another cycle on this face may crowd the same fragment differently. A molecule that may lie on top of the layer takes almost no room, so one that evaporates slowly can pile up past a layer. A metal complex's saddle is raised as its reactants are, and any other by the mean of its two sides. There are no hydrogen bonds between unlike species, so NH3 and H2O are hindered too much. In 5678 of our rev-vdW-DF2 calculations of a fragment or a saddle in a layer of another, made after this rule was chosen, the mean rise was 0.52 eV, and 0.80 eV by this rule, whose mean error was 0.50 eV (77% of the rises' mean size). 40% of those layers were of O, CO, Cl or F, and 75% on pure metals. A full layer can jam, since a step's products need their whole size in it, which can give a false lack of growth. Growth can be very sensitive to those sizes: making one residue 7% smaller cut one cycle's a hundredfold, and giving fragments that differ only in H their own sizes, in place of one, moved some onsets by over 200 K, in several functionals alike. The model also assumes that H crowds only H, that bare metal atoms crowd only each other, that a co-reactant's own O, N, halogen, Si, B, Al or Zn species crowd only each other (but for O beside a halide or oxide precursor), and that all the rest crowd each other. In DFT's layers those groups do crowd each other. The assumption stands in for a real layer's defects and for reactions on top of it, so the groups' amounts can add up to more than a real face holds. One further run has a single group."}, "checks_against_measurements": ["This model missed our pass mark against published processes (70% of each outcome right, and temperatures within 50 K, better than guessing their median and 75% in order). So did an earlier version, whose cases guided its changes. It ran at its own doses, on flat faces, and is fitted to no case, but wasn't built blind to any. Growth counted, self-limited or not, at any temperature that the paper tried, unless one foreign solid stayed favoured. The figures are rev-vdW-DF2's. Its new cases are too few for a pass. Of 6 processes that grew the metal, it grew it in 3, but all of those are just old cases with one more dose. In 6 that grew an oxide or a nitride, it grew no metal, but nothing else either. For 7 precursors, its temperatures of decomposition were a mean 219 K from the published ones (42% of the absolute temperature; +162 K with its sign), or 120 K (23%; +40 K) if their carbon can become graphite, against 85 K for guessing their median. Many of the published ones are only upper bounds, and one is disputed. On the old cases, which are no test of the changes, it grew the metal in 19 of the 24 that did (RPBE in 4, and rev-vdW-DF2 in 2 if every adsorbate crowds every other), and wrongly in 3 of the 11 that didn't. It was off by 78 K (16%; +58 K) in 18 lowest reported temperatures of growth, against 47 K for guessing, and by 267 K (50%; +255 K) in 8 of decomposition, or 126 K (24%; +37 K) with graphite, against 86 K. Temperatures outside 50 to 650 °C count as those ends, and without graphite 9 of the 15 precursors didn't decompose below 650 °C. Most of the processes that grew the metal burn the ligands of Ru, Rh or Ir, and none confirms the model's growth from a chloride, or of a silicide or an aluminide.", "Against the tabulated enthalpies of 26 whole reactions of 12 precursors (halides, carbonyls and RuO₄), for each molecule of precursor, the mean absolute error was 1.57 eV (47% of the mean size) in rev-vdW-DF2, 1.59 (47%) in r²SCAN+rVV10, 1.94 (57%) in optB88-vdW and 1.76 (52%) in RPBE. Every one was too far uphill in every method, so the methods' spread doesn't show this error. VASP repeated three of them in all but RPBE, and was a further 0.05 to 0.36 eV uphill (2% to 13% of the error). In rev-vdW-DF2, 93 differences between them of over 0.3 eV (5.1 on average) were 15% off, and 95% had the right sign. So rev-vdW-DF2 missed our pass mark (0.5 eV and 15%). For 3 that burn two precursors' ligands, the mean absolute error was 5.53 eV (8.9% of the mean size) in rev-vdW-DF2, 4.46 (7.1%) in r²SCAN+rVV10, 5.67 (9.1%) in optB88-vdW and 4.88 (7.8%) in RPBE. So rev-vdW-DF2 missed our pass mark (the same).", "Against 15 barriers of small molecules on Ru, Rh, Ir and NiAl, derived from measurements (three are those of functionals that match molecular beams, one of them RPBE), the mean absolute error was 0.41 eV (46% of the mean size) in rev-vdW-DF2, 0.50 (55%) in r²SCAN+rVV10, 0.35 (39%) in optB88-vdW and 0.16 (18%) in RPBE. On average rev-vdW-DF2 put the 7 from the gas 0.56 eV (77%) too low, the 5 splittings on the surface 0.29 eV (31%) too low and the 3 recombinations 0.28 eV (22%) too high. In rev-vdW-DF2, 29 differences between them of over 0.2 eV (0.87 on average) were 58% off, and 86% had the right sign. So rev-vdW-DF2 missed our pass mark (0.2 eV and 25%, with differences under 50% off and 85% right in sign). RPBE met it. Trends between faces are barely tested. No measured case had a halogen, a precursor or a large ligand, or was on Mo or a silicide.", "Against 9 binding energies of H, O and small molecules on Ru, Rh and Ir, derived from measurements, the mean absolute error was 0.33 eV (29% of the mean size) in rev-vdW-DF2, 0.49 (43%) in r²SCAN+rVV10, 0.33 (29%) in optB88-vdW and 0.29 (25%) in RPBE. In rev-vdW-DF2, all of them were too strong. RPBE's error is mostly that of NH₃ and two alkanes, which it binds too weakly or not at all. In rev-vdW-DF2, 7 differences between them of over 0.2 eV (0.61 on average) were 25% off, and 100% had the right sign. So rev-vdW-DF2 missed our pass mark (0.2 eV and 25%, with differences under 50% off and 85% right in sign). Trends between faces are barely tested. No measured case had a halogen, a precursor or a large ligand, or was on Mo or a compound."], "this_network": {"fragments": 63, "steps": {"with a saddle": 97, "with no saddle on their lowest proposed path": 1, "with an estimated top": 3, "dropped, since a fragment of theirs falls apart by itself": 1}, "layers": 16}, "how_steps_are_given": "Each functional's list is the reaction energy and the barrier (electronic, in eV), and log10 of the rate constant per second at 200, 300 and 400 °C. All are for the bare face, and count from reactants that lie apart, so crowding changes them. A rate is the constant times each reactant's coverage, and a landing's is for one site at its dose's pressure. The bonds and the prefactor are rev-vdW-DF2's, and the prefactor goes with the electronic barrier at 300 °C. The lists of fastest steps rank only scissions, chosen transfers and desorption, and not additions or most other reverse steps, which may be faster.", "cycle": {"simulation": "rev-vdW-DF2's at 250 °C", "outcome": "self-limited growth; a dose converts or removes nearly all of the main solid within reach, so the amounts may depend on that assumed depth", "its last cycle's balance for each Ru atom, to two figures, without traces but with side reactions, which an endless supply of gas can make huge": "0.28 [RuCl2(CO)3]2(g) + 0.45 RuCl2(CO)3(g) + 6.8 SiHCl3(g) → 0.3 Ru2Si3(s) + 0.41 RuSi(s) + 2.4 SiCl4(g) + 3.1 SiCl2(g) + 3 CO(g) + 0.12 H2(g) + 6.6 HCl(g)", "route": "One closed route along that cycle's net flows, for one unit of Ru2Si3. Others run beside it, so its net reaction needn't be the balance. On balance this route takes up no H2.", "net": {"reaction": "[RuCl2(CO)3]2(g) + 8 SiHCl3(g) → Ru2Si3(s) + 5 SiCl4(g) + 6 CO(g) + 8 HCl(g)", "electronic energy, and free energy at 200, 300 and 400 °C with each gas at 1 bar, in eV": {"rev-vdW-DF2": [6.3, -0.41, -1.69, -2.95], "r²SCAN+rVV10": [6.96, 0.25, -1.02, -2.29], "optB88-vdW": [7.1, 0.4, -0.88, -2.15], "RPBE": [5.67, -1.03, -2.31, -3.57]}, "agreement": "The functionals agree on the sign at 300 °C, where they differ by up to 1.43 eV, or 97% of its mean size.", "by_other_methods": {"about": "Enthalpy at 298 K, partly from measurement. The gases and the solid's free atoms are in each method, in Gaussians, with rev-vdW-DF2's vibrations. The atoms condense by their elements' measured enthalpies of sublimation (CRC Handbook, 2000), and a compound forms from its elements in rev-vdW-DF2. It has no spin–orbit coupling, whose lowering of a heavy atom would put deposition further downhill. No rate or simulation uses it. Against the tabulated enthalpies of 12 reductions of gaseous halides and oxides by H₂, the mean absolute error was 0.46 eV (20% of the mean size) in ωB97M-V, 0.55 (23%) in ωB97M(2) and 0.35 (15%) in CCSD(T). So ωB97M-V missed our pass mark (0.5 eV and 15%). On the 26 reactions by which the slabs' methods were checked, the mean absolute error was 0.72 eV (21% of the mean size) in ωB97M-V, 0.85 (25%) in ωB97M(2) and 0.32 (9.4%) in CCSD(T). On the 3 that burn ligands, the mean absolute error was 1.68 eV (2.7% of the mean size) in ωB97M-V, 1.68 (2.7%) in ωB97M(2) and 0.32 (2.1%) in CCSD(T) (on the 1 that gave a value). No scored case had Rh or Ir.", "enthalpy_at_25_°C_eV": {"CCSD(T)": 3.77, "ωB97M-V": 3.54, "ωB97M(2)": 4.88}}}, "doses": [{"dose": "[RuCl2(CO)3]2", "sum": "Ru2Si3(s) + [RuCl2(CO)3]2(g) → Ru4Si3(s) + 6 CO(g) + 4 Cl*", "steps": [{"step": "[RuCl2(CO)3]2(g) → 2 RuCl2(CO)3*", "rev-vdW-DF2": [-4.43, 0.0, 3.6, 3.4, 2.5], "r²SCAN+rVV10": [-4.64, 0.0, 3.6, 3.5, 3.3], "optB88-vdW": [-4.23, 0.0, 3.6, 3.5, 2.9], "RPBE": [-1.19, 0.0, 0.7, -1.3, -2.7]}, {"step": "RuCl2(CO)3* → RuCl(CO)3* + Cl*", "times": "2", "rev-vdW-DF2": [-0.16, 0.28, 10.1, 10.6, 11.0], "r²SCAN+rVV10": [-0.17, 0.27, 10.2, 10.7, 11.0], "optB88-vdW": [-0.14, 0.28, 10.1, 10.6, 10.9], "RPBE": [-0.24, 0.19, 11.0, 11.4, 11.6], "bonds_at_the_saddle": "Ru–Cl 3.28 Å", "log10_prefactor": 13.0}, {"step": "RuCl(CO)3* → RuCl(CO)2* + CO*", "times": "2", "rev-vdW-DF2": [-0.46, 0.22, 10.6, 11.0, 11.3], "r²SCAN+rVV10": [-0.52, 0.28, 10.0, 10.5, 10.9], "optB88-vdW": [-0.43, 0.22, 10.7, 11.1, 11.4], "RPBE": [-0.65, 0.15, 11.4, 11.7, 11.9], "bonds_at_the_saddle": "Ru–C 3.30 Å", "log10_prefactor": 13.0}, {"step": "RuCl(CO)2* → RuCl(CO)* + CO*", "times": "2", "rev-vdW-DF2": [-0.05, 4.3, 5.7, 6.7], "r²SCAN+rVV10": [-0.1, 0.9, 3.1, 4.7, 5.9], "optB88-vdW": [-0.07, 0.77, 4.5, 5.9, 6.9], "RPBE": [-0.12, 0.92, 2.9, 4.6, 5.8], "bonds_at_the_saddle": "Ru–C 2.48 Å", "log10_prefactor": 12.7}, {"step": "RuCl(CO)* → RuCl* + CO*", "times": "2", "rev-vdW-DF2": [0.25, 0.8, 3.9, 5.4, 6.4], "r²SCAN+rVV10": [0.33, 0.88, 3.1, 4.7, 5.8], "optB88-vdW": [0.24, 0.83, 3.6, 5.1, 6.1], "RPBE": [0.09, 0.98, 2.0, 3.8, 5.1], "bonds_at_the_saddle": "Ru–C 2.41 Å", "log10_prefactor": 12.4}, {"step": "RuCl* → Ru* + Cl*", "times": "2", "rev-vdW-DF2": [0.81, 0.86, 3.4, 5.0, 6.1], "r²SCAN+rVV10": [0.69, 0.73, 4.7, 6.1, 7.0], "optB88-vdW": [0.83, 0.86, 3.4, 5.0, 6.1], "RPBE": [0.95, 0.96, 2.3, 4.1, 5.4], "bonds_at_the_saddle": "Ru–Cl 4.24 Å", "log10_prefactor": 12.5}, {"step": "CO* → CO(g)", "times": "6", "rev-vdW-DF2": [1.77, 1.77, -2.3, 0.8, 3.0], "r²SCAN+rVV10": [1.87, 1.87, -3.4, -0.1, 2.2], "optB88-vdW": [1.72, 1.72, -1.7, 1.3, 3.4], "RPBE": [1.4, 1.4, 1.7, 4.1, 5.7], "log10_prefactor": 16.4}, {"step": "Ru* → Ru(s)", "times": "2", "reaction_energy_eV": {"rev-vdW-DF2": -1.86, "r²SCAN+rVV10": -1.65, "optB88-vdW": -1.77, "RPBE": -1.63}}, {"step": "Ru2Si3(s) → 2 RuSi(s) + Si*", "times": "2", "reaction_energy_eV": {"rev-vdW-DF2": 0.74, "r²SCAN+rVV10": 0.75, "optB88-vdW": 0.87, "RPBE": 0.83}}, {"step": "4 RuSi(s) → Ru4Si3(s) + Si*", "reaction_energy_eV": {"rev-vdW-DF2": 1.35, "r²SCAN+rVV10": 1.62, "optB88-vdW": 1.16, "RPBE": 1.5}}, {"step": "2/3 Ru(s) + Si* → 1/3 Ru2Si3(s)", "times": "3", "reaction_energy_eV": {"rev-vdW-DF2": -1.12, "r²SCAN+rVV10": -1.31, "optB88-vdW": -1.09, "RPBE": -1.26}}]}, {"dose": "SiHCl3", "sum": "Ru4Si3(s) + 8 SiHCl3(g) + 4 Cl* → 2 Ru2Si3(s) + 5 SiCl4(g) + 8 HCl(g)", "steps": [{"step": "SiHCl3(g) → SiHCl3*", "times": "8", "rev-vdW-DF2": [-0.39, 0.0, 4.8, 4.8, 4.6], "r²SCAN+rVV10": [-0.52, 0.0, 4.8, 4.8, 4.8], "optB88-vdW": [-0.43, 0.0, 4.8, 4.8, 4.8], "RPBE": [0.53, 0.53, -4.4, -3.2, -2.3]}, {"step": "SiHCl3* → SiCl3* + H*, with no saddle by assumption", "times": "8", "note": "Many starts of SiHCl3* fell apart as they relaxed on the learned potential PET-MAD, so the simulation lets it split and rejoin with no saddle, beside any path that has one. DFT didn't test that.", "reaction_energy_eV": {"rev-vdW-DF2": -1.3, "r²SCAN+rVV10": -1.28, "optB88-vdW": -1.22, "RPBE": -1.13}}, {"step": "SiCl3* → SiCl2* + Cl*", "times": "3", "rev-vdW-DF2": [0.38, 0.8, 4.7, 6.2, 7.2], "r²SCAN+rVV10": [0.47, 0.9, 3.7, 5.3, 6.5], "optB88-vdW": [0.44, 0.8, 4.7, 6.2, 7.3], "RPBE": [0.43, 0.81, 4.7, 6.2, 7.2], "bonds_at_the_saddle": "Si–Cl 4.38 Å", "log10_prefactor": 13.2}, {"step": "SiCl2* → SiCl* + Cl*", "times": "3", "rev-vdW-DF2": [0.42, 0.55, 6.7, 7.8, 8.5], "r²SCAN+rVV10": [0.42, 0.59, 6.4, 7.5, 8.2], "optB88-vdW": [0.49, 0.58, 6.4, 7.5, 8.2], "RPBE": [0.52, 0.65, 5.6, 6.9, 7.7], "bonds_at_the_saddle": "Si–Cl 2.58 Å", "log10_prefactor": 12.6}, {"step": "SiCl* → Cl* + Si*", "times": "3", "rev-vdW-DF2": [0.71, 0.82, 3.9, 5.4, 6.5], "r²SCAN+rVV10": [0.86, 0.99, 2.1, 4.0, 5.2], "optB88-vdW": [0.72, 4.2, 5.7, 6.7], "RPBE": [1.0, 1.05, 1.4, 3.4, 4.7], "bonds_at_the_saddle": "Si–Cl 2.49 Å", "log10_prefactor": 12.6}, {"step": "SiCl3* + Cl* → SiCl4*", "times": "5", "note": "Its top is the highest of several saddles.", "rev-vdW-DF2": [1.08, 1.71, -5.8, -2.6, -0.4], "r²SCAN+rVV10": [1.01, 1.73, -6.0, -2.8, -0.5], "optB88-vdW": [0.97, 1.69, -5.6, -2.4, -0.2], "RPBE": [0.61, 1.72, -5.9, -2.7, -0.4], "bonds_at_the_saddle": "Si–Cl 2.15 Å", "log10_prefactor": 12.5}, {"step": "SiCl4* → SiCl4(g)", "times": "5", "rev-vdW-DF2": [0.42, 0.42, 11.8, 12.4, 12.8], "r²SCAN+rVV10": [0.52, 0.52, 10.7, 11.4, 11.9], "optB88-vdW": [0.51, 0.51, 10.8, 11.6, 12.1], "RPBE": [-0.4, 0.0, 13.0, 13.1, 13.1], "log10_prefactor": 16.0}, {"step": "Ru4Si3(s) + Si* → 4 RuSi(s)", "reaction_energy_eV": {"rev-vdW-DF2": -1.35, "r²SCAN+rVV10": -1.62, "optB88-vdW": -1.16, "RPBE": -1.5}}, {"step": "2 RuSi(s) + Si* → Ru2Si3(s)", "times": "2", "reaction_energy_eV": {"rev-vdW-DF2": -0.74, "r²SCAN+rVV10": -0.75, "optB88-vdW": -0.87, "RPBE": -0.83}}, {"step": "Cl* + H* → HCl*", "times": "8", "rev-vdW-DF2": [0.74, 0.8, 4.9, 6.3, 7.3], "r²SCAN+rVV10": [0.75, 0.88, 4.0, 5.6, 6.6], "optB88-vdW": [0.72, 0.8, 4.8, 6.2, 7.2], "RPBE": [0.59, 0.74, 5.5, 6.8, 7.7], "bonds_at_the_saddle": "Cl–H 1.51 Å", "log10_prefactor": 13.3}, {"step": "HCl* → HCl(g)", "times": "8", "rev-vdW-DF2": [0.25, 0.25, 11.9, 12.2, 12.4], "r²SCAN+rVV10": [0.33, 0.33, 11.1, 11.6, 11.9], "optB88-vdW": [0.25, 0.25, 11.9, 12.2, 12.4], "RPBE": [-0.18, 0.0, 13.0, 13.1, 13.1], "log10_prefactor": 14.5}]}]}, "competing_reactions": {"fastest_steps_of_each_reactant_and_ligand": {"RuCl2(CO)3*": [{"step": "RuCl2(CO)3* → RuCl(CO)3* + Cl*", "values": "as above"}, {"step": "RuCl2(CO)3* + Si* → RuCl(CO)3* + SiCl*", "rev-vdW-DF2": [-0.87, 0.4, 8.5, 9.2, 9.7], "r²SCAN+rVV10": [-1.03, 0.46, 7.8, 8.7, 9.3], "optB88-vdW": [-0.86, 0.37, 8.9, 9.5, 10.0], "RPBE": [-1.24, 0.41, 8.5, 9.2, 9.7], "bonds_at_the_saddle": "Ru–Cl 2.79 Å, Cl–Si 2.49 Å", "log10_prefactor": 12.8}, {"step": "RuCl2(CO)3* → RuCl2(CO)2* + CO*", "rev-vdW-DF2": [-0.83, 0.51, 7.1, 8.1, 8.8], "r²SCAN+rVV10": [-0.89, 0.48, 7.5, 8.4, 9.0], "optB88-vdW": [0.44, 7.8, 8.7, 9.3], "RPBE": [-0.83, 0.35, 8.8, 9.5, 9.9], "bonds_at_the_saddle": "Ru–C 2.57 Å", "log10_prefactor": 12.6}, {"step": "RuCl2(CO)3* → RuCl2(CO)3(g)", "rev-vdW-DF2": [3.15, 3.15, -14.6, -8.9, -4.9], "r²SCAN+rVV10": [3.37, 3.37, -17.0, -10.8, -6.5], "optB88-vdW": [3.1, 3.1, -14.0, -8.4, -4.5], "RPBE": [1.18, 1.18, 6.4, 8.4, 9.9], "log10_prefactor": 18.8}], "SiHCl3*": [{"step": "SiHCl3* → SiHCl3(g)", "rev-vdW-DF2": [0.39, 0.39, 12.4, 13.0, 13.1], "r²SCAN+rVV10": [0.52, 0.52, 11.0, 11.8, 12.3], "optB88-vdW": [0.43, 0.43, 12.1, 12.7, 13.0], "RPBE": [-0.53, 0.0, 13.0, 13.1, 13.1], "log10_prefactor": 16.4}, {"step": "SiHCl3* → SiCl3* + H*", "note": "Its top isn't a converged saddle, but is held where a learned potential's was.", "rev-vdW-DF2": [-1.3, 0.03, 11.9, 11.9, 12.0], "r²SCAN+rVV10": [-1.28, 0.07, 11.5, 11.6, 11.7], "optB88-vdW": [-1.22, 0.0, 12.2, 12.2, 12.2], "RPBE": [-1.13, 0.0, 13.0, 13.1, 13.1], "log10_prefactor": 12.2}, {"step": "SiHCl3* → SiHCl2* + Cl*", "note": "Its top is the highest of several saddles.", "rev-vdW-DF2": [-1.06, 0.62, 5.7, 6.9, 7.7], "r²SCAN+rVV10": [-1.02, 0.69, 5.0, 6.3, 7.2], "optB88-vdW": [-0.92, 0.66, 5.3, 6.5, 7.4], "RPBE": [-0.87, 0.96, 2.1, 3.9, 5.1], "bonds_at_the_saddle": "Cl–Si 2.15 Å", "log10_prefactor": 12.3}], "H2*": [{"step": "H2* → 2 H*", "rev-vdW-DF2": [-0.1, 0.09, 12.7, 12.8, 12.8], "r²SCAN+rVV10": [-0.07, 0.09, 12.7, 12.8, 12.8], "optB88-vdW": [-0.12, 0.12, 12.4, 12.5, 12.6], "RPBE": [-0.05, 0.1, 12.6, 12.7, 12.8], "bonds_at_the_saddle": "H–H 1.32 Å", "log10_prefactor": 13.6}, {"step": "H2* → H2(g)", "rev-vdW-DF2": [0.35, 0.35, 11.5, 12.1, 12.4], "r²SCAN+rVV10": [0.48, 0.48, 10.1, 10.9, 11.4], "optB88-vdW": [0.26, 0.26, 12.5, 12.8, 13.1], "RPBE": [0.13, 0.13, 13.0, 13.1, 13.1], "log10_prefactor": 15.1}, {"step": "H2* + Cl* → HCl* + H*", "rev-vdW-DF2": [0.63, 0.76, 5.2, 6.4, 7.3], "r²SCAN+rVV10": [0.67, 0.84, 4.4, 5.8, 6.8], "optB88-vdW": [0.6, 0.74, 5.4, 6.6, 7.5], "RPBE": [0.54, 0.72, 5.7, 6.8, 7.7], "bonds_at_the_saddle": "H–H 1.17 Å, H–Cl 1.51 Å", "log10_prefactor": 13.1}], "CO*": [{"step": "CO* → CO(g)", "values": "as above"}, {"step": "CO* → C* + O*", "rev-vdW-DF2": [0.97, 2.82, -17.4, -12.3, -8.6], "r²SCAN+rVV10": [0.8, 2.87, -17.9, -12.6, -9.0], "optB88-vdW": [0.95, 2.78, -16.9, -11.9, -8.3], "RPBE": [1.68, 3.33, -22.9, -16.8, -12.5], "bonds_at_the_saddle": "C–O 1.84 Å", "log10_prefactor": 12.5}]}, "the_precursor_alone": {"about": "One dose and purge of the precursor on the clean face at 400 °C, in rev-vdW-DF2's simulation.", "gases_given_off_less_taken_up_per_nm2": {"CO(g)": 130, "RuCl2(CO)3(g)": -44, "Cl2(g)": 25, "SiCl4(g)": 7.5, "[RuCl2(CO)3]2(g)": -0.31, "RuCl3(g)": 0.032}, "left_on_each_nm2": {"Cl*": 8.2}, "doubt": "For its gases to leave at 400 °C, the model's crowding has to weaken their binding: Cl2's by at least 1.1 eV. On a real face they may stay, or react in another way.", "one_of_its_routes": "RuCl2(CO)3(g) → Ru(s) + Cl2(g) + 3 CO(g)", "steps": [{"step": "RuCl2(CO)3(g) → RuCl2(CO)3*", "rev-vdW-DF2": [-3.15, 0.0, 1.3, 2.9, 3.6], "r²SCAN+rVV10": [-3.37, 0.0, 0.2, 2.0, 3.1], "optB88-vdW": [-3.1, 0.0, 0.9, 2.5, 3.5], "RPBE": [-1.18, 0.0, 3.7, 3.7, 3.6]}, {"step": "RuCl2(CO)3* → RuCl2(CO)2* + CO*", "values": "as above"}, {"step": "RuCl2(CO)2* → RuCl2(CO)* + CO*", "note": "In DFT further bonds parted beyond its top.", "rev-vdW-DF2": [0.02, 0.74, 5.3, 6.6, 7.6], "r²SCAN+rVV10": [-0.06, 4.7, 6.2, 7.2], "optB88-vdW": [0.02, 0.72, 5.5, 6.8, 7.7], "RPBE": [-0.31, 0.64, 6.2, 7.5, 8.3], "bonds_at_the_saddle": "Ru–C 2.99 Å", "log10_prefactor": 13.1}, {"step": "RuCl2(CO)* → RuCl2* + CO*", "rev-vdW-DF2": [-0.17, 0.99, 2.3, 4.1, 5.4], "r²SCAN+rVV10": [-0.16, 1.16, 0.5, 2.6, 4.1], "optB88-vdW": [-0.18, 0.99, 2.3, 4.1, 5.4], "RPBE": [-0.16, 1.12, 0.9, 2.9, 4.4], "bonds_at_the_saddle": "Ru–C 2.13 Å", "log10_prefactor": 12.8}, {"step": "RuCl2* → RuCl* + Cl*", "rev-vdW-DF2": [0.56, 3.4, 5.1, 6.3], "r²SCAN+rVV10": [0.65, 0.88, 3.9, 5.5, 6.7], "optB88-vdW": [0.55, 0.89, 3.7, 5.4, 6.6], "RPBE": [0.38, 0.87, 4.0, 5.6, 6.7], "bonds_at_the_saddle": "Ru–Cl 3.66 Å", "log10_prefactor": 13.2}, {"step": "RuCl* → Ru* + Cl*", "values": "as above"}, {"step": "CO* → CO(g)", "times": "3", "values": "as above"}, {"step": "2 Cl* → Cl2(g)", "note": "No minimum was found for Cl2*, whose pieces stand for it.", "rev-vdW-DF2": [3.25, 3.25, -19.3, -13.4, -9.3], "r²SCAN+rVV10": [3.52, 3.52, -22.2, -15.8, -11.3], "optB88-vdW": [3.24, 3.24, -19.2, -13.3, -9.2], "RPBE": [2.45, 2.45, -10.7, -6.3, -3.2], "log10_prefactor": 15.2}, {"step": "Ru* → Ru(s)", "values": "as above"}]}, "by_thermodynamics": {"about": "Each reactant's most favourable overall reaction by itself or with the film, whatever its rate, among the calculated solids and this network's gases, by rev-vdW-DF2's free energy at 300 °C.", "[RuCl2(CO)3]2": {"reaction": "4 RuSi(s) + [RuCl2(CO)3]2(g) → 3 SiO2(s) + 6 Ru(s) + 6 C(s) + SiCl4(g)", "electronic energy, and free energy at 200, 300 and 400 °C with each gas at 1 bar, in eV": {"rev-vdW-DF2": [-14.03, -12.64, -12.37, -12.09], "r²SCAN+rVV10": [-14.93, -13.54, -13.28, -12.99], "optB88-vdW": [-15.08, -13.7, -13.43, -13.15], "RPBE": [-10.57, -9.18, -8.91, -8.63]}, "agreement": "The functionals agree on the sign at 300 °C, where they differ by up to 4.52 eV, or 38% of its mean size."}, "SiHCl3": {"reaction": "1/2 RuSi(s) + SiHCl3(g) → 1/4 Ru2Si3(s) + 3/4 SiCl4(g) + 1/2 H2(g)", "electronic energy, and free energy at 200, 300 and 400 °C with each gas at 1 bar, in eV": {"rev-vdW-DF2": [-0.15, -0.22, -0.23, -0.24], "r²SCAN+rVV10": [-0.12, -0.19, -0.2, -0.21], "optB88-vdW": [-0.15, -0.21, -0.22, -0.23], "RPBE": [-0.06, -0.13, -0.13, -0.14]}, "agreement": "The functionals agree on the sign at 300 °C, where they differ by up to 0.10 eV, or 51% of its mean size."}, "H2": "none"}, "decomposition_in_the_gas": {"method": "Single points in Gaussian bases in our DFT code, on PBE0-D3(BJ) structures, for the single steps that a search with the learned potential OrbMol-v2 found likeliest. Saddles have transition-state theory's rates, and bonds that break without one a ceiling, from rejoining at every collision. The rates are for 10 Pa of the vapour in 100 Pa of N2, and are forward ones alone, so less is lost where the products rejoin. Surfaces, chains and routes of several steps aren't counted, and can be far faster. Against 5 measured rates of silanes' and aluminium alkyls' eliminations at high pressure, the rates were off by a mean factor of 18.1 in ωB97M-V, 19.8 in PBE0-D3(BJ) and 86.0 in r²SCAN-D4. As free-energy barriers, in ωB97M-V, 8 differences between them of over 0.2 eV (0.68 on average) were 29% off, and 100% had the right sign. So ωB97M-V missed our pass mark (tenfold, with differences under 50% off and 85% right in sign). No transition metal's rate was checked, nor the slowing at low pressure. These rates aren't in the simulation.", "[RuCl2(CO)3]2": {"fastest_at_400_°C": "Ru2Cl4(CO)6 → Ru2Cl4(CO)5 + CO", "doubts": ["Some of these results are doubtful; see the notes after them."], "log10 of a ceiling on the calculated channels' forward rate per second at 200, 300 and 400 °C": {"ωB97M-V": [6.9, 6.8, 6.8], "PBE0-D3(BJ)": [6.9, 6.8, 6.4], "r²SCAN-D4": [6.8, 6.8, 6.2], "ωB97M(2)": [6.9, 6.8, 6.8], "CCSD(T)": [6.9, 6.8, 6.8]}, "note": "The rate also counts the bridged molecule's own channels, which fade as it splits, so it can fall with temperature.", "notes_on_the_results": {"doubts": ["The splitting of Ru2Cl4(CO)6 isn't counted as decomposition. In ωB97M-V, under 0.1% of the formula units in 10 Pa are single RuCl2(CO)3 at 100 °C, and 6.03% at 400 °C. The total lacks their reactions with each other, and the oligomers' own channels, but for a neutral ligand's loss."]}}, "SiHCl3": {"fastest_at_400_°C": "SiHCl3 → SiCl2 + HCl", "log10 of the calculated channels' forward rate per second at 200, 300 and 400 °C": {"ωB97M-V": [-18.0, -12.5, -8.6], "PBE0-D3(BJ)": [-16.2, -11.0, -7.4], "r²SCAN-D4": [-15.6, -10.5, -7.0], "ωB97M(2)": [-18.8, -13.1, -9.2], "CCSD(T)": [-18.4, -12.8, -8.9]}}, "H2": {"fastest_at_400_°C": "H2 → 2 H", "log10 of a ceiling on the calculated channels' forward rate per second at 200, 300 and 400 °C": {"ωB97M-V": [-39.8, -31.6, -25.8], "PBE0-D3(BJ)": [-38.0, -30.1, -24.5], "r²SCAN-D4": [-39.4, -31.3, -25.6], "ωB97M(2)": [-39.8, -31.6, -25.8], "CCSD(T)": [-40.2, -31.9, -26.1]}}}}, "simulated_growth": {"about": "Simulated every 25 °C. Growth is the metal's atoms a nm² in the last cycle, and counts from 0.15. It's unlimited, as in chemical vapour deposition, if it's over 30 or if a dose of the precursor by itself still deposits over a quarter as much after 200 to 1,900 s of it, on the shared steps, which lack any traps or routes that this cycle's add. That deposit may then still be changing, by tenfold or more. What one reactant deposits otherwise is named at about that share, and etching is a net loss of the metal. Such rates assume an endless supply of gas. Self-limited growth needn't be saturated, since the cycle may clear the residues that stop a reactant by itself. A window is where growth is self-limited, the metal's share of the deposit is within 9 at.% of the film's, the precursor doesn't go on depositing with its residues, and no foreign solid is named. One is named only if it's favoured at the end of every dose (in unlimited growth, of the precursor's), among the elements and the incomplete set of compounds, nearly all binary, that were calculated. The face also has to hold over one atom a nm² of each of its foreign elements, even if only in whole ligands, so a solid may be favoured within a window too. Of several, the one that gains most for each of its atoms is named, though another may be more stable. All four functionals put every checked deposition from a halide, a carbonyl or RuO4 too far uphill, by about half of its enthalpy's mean size, so a lack of growth, or etching, may be false even where they agree.", "doubt": "At 150, 200 and 250 to 325 °C in rev-vdW-DF2; 225, 275 and 475 °C in r²SCAN+rVV10; 250, 300 and 450 to 650 °C in optB88-vdW the deposit's ratio of Si to Ru is over an eighth off 1, so some or all of it is another silicide or the metal, though it counts as RuSi. Any metal from the precursor by itself grows at this compound face's rates, though it would soon cover the face, so such growth may be false. The precursor's carbon has no sink in the model's main runs, so any that stays shuts the face, and limits the growth by assumption. A lack of deposition by the precursor alone, or a window's upper end, is therefore no sign that it's stable. In the other limit, if its carbon can also become graphite with no barrier, which may be too easy, the precursor alone first goes on depositing at 300 °C in rev-vdW-DF2. Only bare C atoms and chains become graphite, so any other fragments can jam the face, and delay that by over 100 K. RuCl3 (which is assumed to be as volatile as RuI3) leaves as fast as its vapour pressure in the model allows at 400 to 525 °C in rev-vdW-DF2; 350 to 550 °C in r²SCAN+rVV10; 425 to 550 °C in optB88-vdW. That rate is an upper bound, and the pressure can be several powers of ten off, so any etching, onset or end of growth there is unsure. In rev-vdW-DF2 at 250 °C more of the metal goes into Ru2Si3 than into RuSi. It counts as the film because the whole deposit is within 9 at.% of its composition. In rev-vdW-DF2 at 250 to 275 and 325 to 400 °C a dose converts or removes nearly all of the main solid in the one layer within reach, so with a deeper reach it might go on.", "rev-vdW-DF2": {"°C": [100, 150, 200, 250, 300, 350, 400], "Ru in a cycle": [0.34, 4.6, 5.0, 6.6, 11, 22, 44], "Si in a cycle": [0.18, 3.3, 3.5, 8.6, 13, 24, 46], "Ru from the precursor alone, with no sink for its carbon": [0, 0, 0.027, 0.028, 0.59, 5.2, 28], "Ru from the precursor alone, if its residues can form solids, and its carbon graphite, with no barrier": [0, 0, 0.027, 0.028, 0.59, 5.2, 28], "C left in broken ligands by its first dose": [0, 0, 0, 0, 0, 0, 0], "at_75_°C_where_the_cycles_give_no_growth": {"left_on_each_nm2": {"SiCl3*": 3.2, "RuCl(CO)2*": 2.4, "RuCl(CO)*": 0.35, "Ru(CO)2*": 0.15}}}, "r²SCAN+rVV10": {"outcomes": {"50 °C": "no growth of RuSi", "75 to 100 °C": "no growth of RuSi, with solid SiO2 favoured", "125 °C": "self-limited growth, off the film's composition, with solid SiO2 favoured", "150 to 200 °C": "self-limited growth, off the film's composition", "275 °C": "self-limited growth; a dose converts or removes nearly all of the main solid within reach, so the amounts may depend on that assumed depth", "300 to 375 °C": "self-limited growth, off the film's composition; a dose converts or removes nearly all of the main solid within reach, so the amounts may depend on that assumed depth", "400 to 450 °C": "unlimited growth, off the film's composition; a dose converts or removes nearly all of the main solid within reach, so the amounts may depend on that assumed depth", "475 °C": "unlimited growth; a dose converts or removes nearly all of the main solid within reach, so the amounts may depend on that assumed depth", "500 to 650 °C": "unlimited growth"}, "°C": [100, 150, 200, 250, 300, 350, 400], "Ru in a cycle": [0.12, 2.9, 5.0, 5.2, 7.7, 13, 34], "Si in a cycle": [0, 0.78, 3.3, 5.3, 12, 19, 51], "Ru from the precursor alone, with no sink for its carbon": [0.0099, 0, 0, 0.018, 0.17, 2.1, 10], "Ru from the precursor alone, if its residues can form solids, and its carbon graphite, with no barrier": [0.0099, 0, 0, 0.018, 0.17, 2.1, 10], "C left in broken ligands by its first dose": [0, 0, 0, 0, 0, 0, 0], "at_100_°C_where_the_cycles_give_no_growth": {"left_on_each_nm2": {"SiCl3*": 3.3, "RuCl(CO)2*": 1.2, "RuCl2(CO)2*": 0.57, "RuCl(CO)*": 0.53}, "most_limiting_step": "CO* → CO(g), in the dose and purge of [RuCl2(CO)3]2. Its barrier on the bare face is 1.87 eV. Made ten times faster both ways, it raises the growth a few cycles later from 0.12 to 0.4, the most of 7 tried that pile up no residue. Over the last 20 of 200 more cycles the mean growth is 0.41 with that haste, and 0.12 without."}}, "optB88-vdW": {"outcomes": {"50 to 75 °C": "no growth of RuSi", "100 to 225 °C": "self-limited growth, off the film's composition", "275 to 350 °C": "self-limited growth; a dose converts or removes nearly all of the main solid within reach, so the amounts may depend on that assumed depth", "375 to 450 °C": "unlimited growth; a dose converts or removes nearly all of the main solid within reach, so the amounts may depend on that assumed depth", "475 to 650 °C": "unlimited growth"}, "°C": [100, 150, 200, 250, 300, 350, 400], "Ru in a cycle": [0.53, 4.3, 5.0, 7.6, 16, 22, 41], "Si in a cycle": [0.013, 1.8, 2.7, 5.4, 18, 24, 42], "Ru from the precursor alone, with no sink for its carbon": [0, 0.012, 0.023, 0.029, 0.52, 4.5, 23], "Ru from the precursor alone, if its residues can form solids, and its carbon graphite, with no barrier": [0, 0.012, 0.023, 0.029, 0.52, 4.5, 23], "C left in broken ligands by its first dose": [0, 0, 0, 0, 0, 0, 0], "at_75_°C_where_the_cycles_give_no_growth": {"left_on_each_nm2": {"SiCl3*": 3.3, "RuCl(CO)2*": 1.7, "RuCl(CO)*": 1.0, "RuCl2(CO)2*": 0.16}}}, "RPBE": {"outcomes": {"50 to 75 °C": "no growth of RuSi", "100 to 300 °C": "self-limited growth, off the film's composition", "325 to 650 °C": "unlimited growth, off the film's composition"}, "°C": [100, 150, 200, 250, 300, 350, 400], "Ru in a cycle": [0.69, 3.9, 4.2, 3.9, 4.2, 5.9, 11], "Si in a cycle": [0, 0, 0, 0, 0, 0, 0], "Ru from the precursor alone, with no sink for its carbon": [0.011, 0.009, 0.057, 0.23, 0.95, 2.7, 8.5], "Ru from the precursor alone, if its residues can form solids, and its carbon graphite, with no barrier": [0.011, 0.009, 0.057, 0.23, 0.95, 2.7, 8.5], "C left in broken ligands by its first dose": [0, 0, 0, 0, 0, 0, 0], "at_75_°C_where_the_cycles_give_no_growth": {"left_on_each_nm2": {"RuCl2*": 3.1, "RuCl(CO)*": 0.14, "RuCl*": 0.098, "Cl*": 0.09}, "most_limiting_step": "RuCl* → Ru* + Cl*, in the dose and purge of H2. Its barrier on the bare face is 0.96 eV. Made ten times faster both ways, it raises the growth a few cycles later from 0.11 to 0.3, the most of 11 tried that pile up no residue. Over the last 20 of 200 more cycles the mean growth is 0.3 with that haste, and 0.11 without. It makes a bare adatom, which real growth may not need."}}, "rev-vdW-DF2, if every adsorbate crowds every other": {"50 °C": "no growth of RuSi, with solid SiO2 favoured", "75 °C": "no growth of RuSi", "100 to 250 °C": "self-limited growth, off the film's composition", "300 °C": "self-limited growth; a dose converts or removes nearly all of the main solid within reach, so the amounts may depend on that assumed depth", "325 °C": "unlimited growth; a dose converts or removes nearly all of the main solid within reach, so the amounts may depend on that assumed depth", "350 to 400 °C": "unlimited growth", "425 °C": "unlimited growth; a dose converts or removes nearly all of the main solid within reach, so the amounts may depend on that assumed depth", "450 to 550 °C": "unlimited growth", "575 to 650 °C": "unlimited growth, off the film's composition"}, "rev-vdW-DF2, if a metal atom can join or leave the film with one halogen, as at a kink": {"50 to 150 °C": "self-limited growth, off the film's composition", "275 to 300 °C": "self-limited growth; a dose converts or removes nearly all of the main solid within reach, so the amounts may depend on that assumed depth", "325 to 400 °C": "unlimited growth; a dose converts or removes nearly all of the main solid within reach, so the amounts may depend on that assumed depth", "425 to 650 °C": "unlimited growth"}}, "one_simulated_cycle": {"about": "Cycle 6 of rev-vdW-DF2's simulation at 250 °C, on each nm². Only the largest amounts are given.", "doses": [{"dose": "[RuCl2(CO)3]2", "gases_given_off_less_taken_up": {"CO(g)": 20, "RuCl2(CO)3(g)": -3.0, "[RuCl2(CO)3]2(g)": -1.8}, "left_after_its_purge": {"Cl*": 4.7, "SiCl3*": 2.9}, "change_in_solids": {"Ru(s)": 6.2, "Ru2Si3(s)": -1.9, "Ru4Si3(s)": 1.2, "RuSi(s)": -0.81, "Ru5Si3(s)": 0.051}}, {"dose": "SiHCl3", "gases_given_off_less_taken_up": {"SiHCl3(g)": -45, "HCl(g)": 28, "SiCl2(g)": 20, "SiCl4(g)": 16, "H2(g)": 8.4}, "left_after_its_purge": {"Cl*": 5.5, "SiCl3*": 3.2, "SiCl2*": 0.15}, "change_in_solids": {"RuSi(s)": 10, "Ru(s)": -6.2, "Ru4Si3(s)": -1.2, "Ru2Si3(s)": 0.62, "Ru5Si3(s)": -0.051}}, {"dose": "H2", "gases_given_off_less_taken_up": {"HCl(g)": 15, "H2(g)": -7.6, "SiHCl3(g)": 0.056}, "left_after_its_purge": {}, "change_in_solids": {"RuSi(s)": -6.5, "Ru2Si3(s)": 3.3}}]}, "simulated_window_up_to_400_°C": {"rev-vdW-DF2": "125 to 150 and 200 to 350 °C", "r²SCAN+rVV10": "225 to 275 °C", "optB88-vdW": "250 to 350 °C", "RPBE": "none", "agreement": "The functionals disagree on whether there is one.", "rev-vdW-DF2, if every adsorbate crowds every other": "275 to 300 °C", "rev-vdW-DF2, if a metal atom can join or leave the film with one halogen, as at a kink": "175 to 300 °C", "what the precursor's own deposition leaves of each window if its carbon can also become graphite with no barrier": {"rev-vdW-DF2": "125 to 150 and 200 to 350 °C", "r²SCAN+rVV10": "225 to 275 °C", "optB88-vdW": "250 to 350 °C"}, "self-limited growth, without the window's other conditions": {"rev-vdW-DF2": "100 to 350 °C", "r²SCAN+rVV10": "125 to 375 °C", "optB88-vdW": "100 to 350 °C", "RPBE": "100 to 300 °C"}}}